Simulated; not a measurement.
{"formula": "SrRh6GeAs3", "space_group": "P-6m2", "property": "electric field gradients and quadrupole couplings", "method": {"name": "r²SCAN", "program": "dft", "known_error": "In our tests on 74 crystals, 83 quadrupole couplings of various elements lay typically 10% from the measured ones, and within 25% four times in five, though small ones can be far off."}, "notes": ["The gradients are for atoms at rest. Vzz is the tensor's principal value of largest size. A coupling is the size of eQVzz/h, for the isotope's tabulated quadrupole moment Q (Stone, IAEA, INDC(NDS)-0833, 2021). A site's number counts its element's sites in the structure's order."], "caution": "Some of these results are doubtful; see the notes after them.", "structure": {"cell": {"a": 7.23, "c": 3.834}, "sites": [["Sr", "1a", 0, 0, 0], ["Rh", "3j", 0.5356, 0.4644, 0], ["Rh", "3k", 0.2023, 0.7977, 0.5], ["Ge", "1c", "1/3", "2/3", 0], ["As", "3k", 0.8086, 0.1914, 0.5]], "relaxed_in": "r²SCAN", "starting_structure": "a calculated one, made by putting other elements into a structure from the Materials Project or the Crystallography Open Database and relaxing it with the learned potential PET-OMat"}, "values": {"sites": {"Sr": {"Vzz_1e21_V_per_m2": -1.88, "asymmetry": 0.0, "isotope": "87Sr", "quadrupole_coupling_size_MHz": 13.9, "highest_NQR_line_MHz": 2.31}, "Rh1": {"Vzz_1e21_V_per_m2": -4.12, "asymmetry": 0.34}, "Rh2": {"Vzz_1e21_V_per_m2": -1.82, "asymmetry": 0.82}, "Ge": {"Vzz_1e21_V_per_m2": -1.05, "asymmetry": 0.0, "isotope": "73Ge", "quadrupole_coupling_size_MHz": 4.97, "highest_NQR_line_MHz": 0.828}, "As": {"Vzz_1e21_V_per_m2": 4.88, "asymmetry": 0.84, "Vzz_axis": "at right angles to c", "isotope": "75As", "quadrupole_coupling_size_MHz": 36.7, "highest_NQR_line_MHz": 20.4}}}, "ground_state": {"method": "r²SCAN", "program": "dft", "energy_above_hull_meV_per_atom": 0, "magnetic_order": "none"}, "notes_on_the_results": {"notes": ["By Löwdin's projections, As's p orbital along the axis of Vzz holds 1.09 electrons, and the two across it 1.17 each on average. These counts move charge from anions to cations, so they compare only between sites with like neighbours, and to about 0.03 electron. In our tests an imbalance of under 0.2 electron followed the gradient poorly.", "At Sr, Rh1, Rh2 and Ge, a coarser mesh of k-points may change the gradient by up to a quarter, or by 0.04 × 10²¹ V/m² where it is small.", "Where the asymmetry is near 1, Vzz's sign and axis say little."]}, "run_times": {"this_property": ["r²SCAN single point with electric field gradients (11 atoms, 1,377 k-points): 17 s on 16 vCPUs (AMD EPYC).", "r²SCAN single point with electric field gradients (11 atoms, 637 k-points): 24 s on 4 vCPUs (AMD EPYC).", "r²SCAN single point (11 atoms, 637 k-points): 47 s on 4 vCPUs (AMD EPYC).", "Together these used 9.3 vCPU-minutes."]}}